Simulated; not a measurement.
{"material": "amorphous Si₅₆Al₃₆Mg₈ oxide", "nominal_atomic_percent": {"Al": 13.14, "Mg": 2.92, "O": 63.5, "Si": 20.44}, "how_its_cells_were_made": "The learned potential PET-MAD-S 1.6 cooled 6 melts of about 101 atoms (starting temperature 3900 to 4300 K) at 87 to 95 K/ps, with its pressure corrected to DFT's, to 45% of their starting temperature, and then to 300 K in a few ps. VASP, in r²SCAN+rVV10 without spin, then relaxed each glass's atoms and volume at 0 K. Springs kept the hot anions from pairing. So fast a quench leaves more disorder than a real glass has, and the composition may really crystallise or unmix.", "cell": "Number 5 of 6. One cell's values scatter about the glass's.", "atoms_in_the_cell": {"Al": 12, "Mg": 3, "O": 61, "Si": 20}, "structure": {"method": "A learned potential's quench, last relaxed in r²SCAN+rVV10 by our DFT code.", "cubic_cell_side_angstrom": 10.673, "positions_angstrom": {"Al": [[3.63, 10.12, 2.32], [3.62, 9.33, 10.23], [5.42, 0.64, 6.12], [9.76, 9.37, 9.03], [6.19, 6.08, 0.39], [0.79, 4.54, 7.76], [10.09, 1.21, 0.64], [2.12, 7.79, 2.27], [7.32, 9.71, 6.99], [8.15, 5.98, 8.36], [9.29, 1.33, 8.55], [6.04, 9.27, 4.15]], "Mg": [[6.29, 9.61, 0.75], [0.68, 1.18, 2.88], [7.97, 2.86, 6.45]], "O": [[10.34, 4.75, 6.36], [0.5, 8.85, 7.95], [0.9, 2.2, 1.08], [10.17, 0.33, 9.7], [7.67, 1.96, 8.24], [2.88, 6.3, 2.51], [9.33, 2.53, 10.28], [6.8, 8.21, 7.63], [3.26, 6.86, 5.45], [9.85, 8.48, 10.49], [2.75, 8.86, 3.58], [10.07, 2.14, 7.17], [3.87, 2.96, 4.45], [5.2, 1.9, 9.2], [8.78, 10.23, 7.8], [5.35, 9.9, 2.63], [4.92, 2.54, 1.02], [8.7, 6.44, 2.21], [1.12, 6.22, 8.07], [6.84, 4.51, 0.84], [4.86, 4.54, 2.5], [2.84, 9.62, 8.77], [6.68, 6.43, 9.35], [4.73, 8.97, 5.26], [7.1, 7.99, 3.76], [2.77, 0.87, 3.07], [1.38, 1.78, 4.99], [2.23, 9.11, 6.16], [4.47, 5.98, 0.37], [1.4, 0.6, 7.35], [8.5, 6.07, 4.98], [5.17, 8.58, 9.82], [9.27, 7.32, 8.03], [8.46, 2.06, 4.79], [6.81, 2.49, 2.66], [4.48, 6.91, 7.85], [2.58, 4.24, 1.02], [5.82, 2.34, 6.18], [8.78, 4.0, 3.1], [0.43, 7.88, 2.07], [5.91, 6.61, 5.7], [0.03, 5.54, 3.71], [6.69, 7.61, 1.17], [0.8, 3.88, 9.66], [7.52, 4.95, 7.04], [2.95, 8.88, 1.12], [6.79, 10.34, 5.39], [1.78, 3.24, 7.16], [6.39, 4.3, 4.77], [7.08, 0.2, 10.18], [4.18, 0.17, 0.39], [10.23, 4.73, 1.07], [9.19, 4.92, 9.22], [2.84, 2.22, 10.01], [3.78, 0.67, 5.59], [0.18, 10.42, 1.5], [5.99, 0.05, 7.71], [4.35, 4.64, 6.39], [0.05, 7.24, 5.81], [8.67, 9.07, 2.02], [9.36, 1.58, 2.31]], "Si": [[7.8, 7.73, 2.36], [5.71, 7.61, 8.63], [4.47, 6.26, 6.35], [8.35, 2.45, 3.26], [10.11, 5.84, 5.2], [10.17, 8.95, 1.33], [3.24, 8.45, 5.1], [0.11, 7.29, 7.44], [6.53, 1.04, 8.94], [1.85, 9.77, 7.55], [9.9, 4.05, 10.32], [4.29, 1.72, 10.5], [7.11, 5.54, 5.57], [3.69, 5.28, 1.6], [1.81, 3.15, 0.15], [9.65, 5.19, 2.51], [0.95, 1.98, 6.64], [5.06, 3.55, 5.41], [3.0, 1.59, 4.54], [5.95, 3.54, 1.78]]}}, "density": {"method": "The volume that VASP's r²SCAN+rVV10 gave after the learned potential's quench.", "known_error": "It was 4% from the measured density (root mean square) in 45 oxide glasses and dense films.", "g_per_cm3": 2.64}, "thermal_conductivity": {"method": "Calculated by the harmonic theory of Allen and Feldman, in r²SCAN+rVV10 without spin, by our plane-wave PAW DFT code. That relaxed the cell's atoms again at its volume, to 0.003 eV/Å, and found its force constants by perturbation theory, at 500 eV and Γ. They were interpolated to 4×4×4 wavevectors, with the long-ranged forces of the Born charges. A mode's diffusivity sums its couplings to the others by the heat flux, and we gave that sum's delta function a Gaussian's standard deviation of 1.5 meV, which is four spacings of the lower half of the modes. The modes have Bose–Einstein statistics, and the structure is frozen at every temperature. Anharmonicity, the long free paths of sound waves, any electrons' heat and a film's interfaces are left out.", "known_error": "It usually reads low, and it failed its check on films. For about 55 bulk oxide glasses at room temperature, it gave a median 0.8 of the measured value, and 0.65 to 1.1 for eight in ten. About a quarter of those were measured as diffusivities, which we multiplied by our own heat capacities. For 19 oxide and nitride films the median was 0.8 too, but that range was 0.5 to 1.6, and it predicted the changes between one laboratory's films no better than assuming none. In–Zn and In–Ga–Zn oxides read 0.45 to 0.75, and no oxide of Hf or Zr could be checked. Other temperatures are nearly unchecked, and the cold values can be much lower still, as Si₃N₄'s was at 100 K.", "at_300_k_w_per_m_k": 1.04, "along_x_y_and_z_at_300_k_w_per_m_k": [0.968, 1.11, 1.04], "by_temperature_w_per_m_k": {"100 K": 0.492, "150 K": 0.701, "200 K": 0.85, "250 K": 0.958, "300 K": 1.04, "400 K": 1.15, "500 K": 1.21, "600 K": 1.26}}, "dielectric_response": {"method": "Perturbation theory in r²SCAN+rVV10 by our DFT code, on a shifted 2×2×2 mesh, with the ions' part from the harmonic modes at Γ. One soft mode can dominate that part in a cell.", "known_error": "These weren't themselves checked against measurements. In 356 oxide cells both constants were a median 2% above those of a method in VASP, whose static constant erred by about 25% against measured oxides. That one was 1.6 to 1.8 times too high for five of nine films with much La or Zr, and only 0.4 to 0.6 of the four highest measured constants, those of Nb₂O₅, SrTa₂O₆, LaLuO₃ and a bismuth borate.", "electronic_dielectric_constant": 2.44, "static_dielectric_constant": 6.19, "mean_born_charges_e": {"Al": 2.71, "Mg": 2.12, "O": -1.67, "Si": 3.16}}, "run_times": ["r²SCAN+rVV10 relaxation, perturbation theory with a field and Allen–Feldman sums in our DFT code (96 atoms): 340 s on 16 vCPUs (AMD EPYC)."]}